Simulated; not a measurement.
{"formula": "Nb2S9", "space_group": "P-1", "property": "quasiparticle band gap", "method": {"name": "G₀W₀ from r²SCAN, without phonons or spin–orbit coupling, but for the values that name the coupling", "program": "dft", "known_error": "In our tests on nine chalcogenides, nitrides and silicides of early transition metals, G₀W₀ from r²SCAN missed the measured gap by 0.15 eV on average, and was usually too wide."}, "notes": ["For the gap with spin–orbit coupling, each band edge is moved as the coupling moves it in r²SCAN.", "The DFT code gives the quasiparticle levels, and our own scripts extrapolate them in plane waves and k-points and interpolate them onto a denser mesh of k-points.", "Coordinates of k are in the reciprocal axes of the conventional cell."], "structure": {"cell": {"a": 7.793, "b": 8.143, "c": 7.886, "alpha": 98.66, "beta": 91.12, "gamma": 94.31}, "sites": [["Nb", "2i", 0.0921, 0.1371, 0.1006], ["Nb", "2i", 0.4133, 0.3958, 0.3591], ["S", "2i", 0.0087, 0.5847, 0.7934], ["S", "2i", 0.0323, 0.8592, 0.1928], ["S", "2i", 0.0916, 0.3104, 0.4102], ["S", "2i", 0.1781, 0.0031, 0.8114], ["S", "2i", 0.2301, 0.4304, 0.084], ["S", "2i", 0.3503, 0.6933, 0.4632], ["S", "2i", 0.3978, 0.0927, 0.2061], ["S", "2i", 0.4258, 0.3343, 0.6635], ["S", "2i", 0.4398, 0.7371, 0.8947]], "relaxed_in": "r²SCAN+rVV10", "starting_structure": "a guess, made by putting other elements into another crystal's structure, and relaxing or resizing it with learned potentials"}, "values": {"band_gap_eV": 2.19, "gap_type": "indirect", "valence_top_at": "zone-boundary point k = (0, 0.5, −0.5)", "conduction_bottom_at": "near k = (0.37, 0.41, 0.3)", "least_direct_gap_eV": 2.26, "least_direct_gap_at": "zone-boundary point k = (0, 0.5, −0.5)", "numerical_error_eV": 0.06, "quasiparticle_weight_at_valence_top": 0.75, "quasiparticle_weight_at_conduction_bottom": 0.76, "gap_between_the_same_states_in_r²SCAN_eV": 1.34, "gap_between_the_same_states_with_bare_exchange_eV": 7.2, "band_gap_with_spin_orbit_eV": 2.19, "least_direct_gap_with_spin_orbit_eV": 2.26}, "ground_state": {"method": "r²SCAN+rVV10", "program": "dft", "energy_above_hull_meV_per_atom": 26, "band_gap_eV": 1.33, "magnetic_order": "none"}, "notes_on_the_results": {"notes": ["G₀W₀ starts from r²SCAN without rVV10, whose gap on this structure is 1.34 eV.", "On 12 k-points, with the screening and the empty bands cut off at 100 eV, G₀W₀'s gap is an unconverged 2.07 eV. Extrapolating the mesh, from 6 and 12 points, changes that by −0.02 eV. Extrapolating the basis, by runs with harder PAW files and cutoffs of up to 260 eV on a coarser mesh, and by a remainder that is fitted to higher cutoffs in small cells, changes it by +0.14 eV. An edge lies between the mesh's points, where the correction is interpolated. The numerical error is about ±0.06 eV, mostly from the basis.", "Spin–orbit coupling changes r²SCAN's gap by under 0.02 eV."]}, "run_times": {"this_property": ["G₀W₀@r²SCAN quasiparticle energies with their ground state, 3 runs (22 atoms): from 17 s (6 k-points, 1,200 bands, 100 eV screening cutoff) to 31 s (12 k-points, 1,200 bands, 100 eV screening cutoff) on 16 vCPUs (AMD EPYC), summing to 65 s.", "G₀W₀@r²SCAN quasiparticle energies with their ground state, 2 runs (22 atoms, 1 k-point): 14 s (1,200 bands, 100 eV screening cutoff) and 26 s (1,285 bands, 105 eV screening cutoff) on 4 vCPUs (AMD EPYC).", "G₀W₀@r²SCAN quasiparticle energies with their ground state (22 atoms, 1 k-point, 4,774 bands, 260 eV screening cutoff): 39 s on 60 vCPUs (Intel Xeon).", "r²SCAN+rVV10 single point with band energies, 2 runs (22 atoms, 3×3×3 k-mesh): 6 s (bands at 3 k-points) and 7 s (bands at 7 k-points) on 16 vCPUs (AMD EPYC).", "r²SCAN single point (22 atoms, 3×3×3 k-mesh): 8 s on 4 vCPUs (AMD EPYC).", "r²SCAN single point (22 atoms, 90 k-points): 12 s on 16 vCPUs (AMD EPYC).", "r²SCAN single point with band energies, 3 runs (22 atoms, 3×3×3 k-mesh): from 7 s (bands at 15 k-points) to 18 s (bands at 107 k-points) on 16 vCPUs (AMD EPYC), summing to 35 s.", "r²SCAN+SOC single point with band energies (22 atoms, 3×3×3 k-mesh, with a search for the band edges over many further k-points): 27 s on 16 vCPUs (AMD EPYC).", "r²SCAN single point with band energies (22 atoms, 3×3×3 k-mesh, bands at 3 k-points): 5 s on 16 vCPUs (AMD EPYC).", "Together these used 84 vCPU-minutes."]}}